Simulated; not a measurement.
{"material": "amorphous Al₀.₅Dy₀.₅O₁.₀₉N₀.₂₇ on 4H-SiC", "family": "amorphous insulators on GaN and silicon carbide", "design": {"channel": "4H-SiC", "host": "Al", "guest": "Dy", "share": 0.5, "nitrogen": 0.2}, "what": "one periodic stack of amorphous Al₀.₅Dy₀.₅O₁.₀₉N₀.₂₇ and 4H-SiC(0001), with two interfaces", "formula": "Al22Dy22C120H24N14O57Si120", "method": "Quenched from the melt with the learned potential PET-MAD, and partly relaxed in r²SCAN (our DFT code) with the channel's inner planes held. The barriers use this stack's line-up, HSE06 edges for the channel, and dielectric-dependent PBE0 edges for the vibrating glass. The channel is two mirrored halves, whose backs are capped with hydrogen and face each other across a gap.", "check_against_measurements": {"summary": "Barriers for holes were compared with 18 photoemission values from three groups, mostly of simple oxides on GaN. A change of insulator within one group's values was 0.63 eV off, against 1.03 eV for predicting no change, but among the metal oxides alone it was hardly better than predicting no change. Barriers for electrons failed the same check (1.6 eV off, no better than no change), and oxynitrides, the interface's own dipole and the other properties are unchecked.", "properties": {"barrier for holes": {"bar": "missed, with an error in a change of 0.63 eV, where 0.5 was allowed and predicting no change gives 1.03", "least_change_taken_as_resolved": "0.65 eV"}}, "failed": {"barrier for electrons": "an error in a change of 1.63 eV, against a bar of 0.50 and 1.60 for predicting no change"}}, "known_limit": "Against 12 measured cases on GaN and SiC, ten of this method's conduction edges were within about 0.8 eV, as often high as low. MgO's was about 3 eV too low, and that of an oxide of Al and Ti 1.5 eV too high. So a change in the barrier for electrons between insulators was no better than predicting none. Where our DFT code holds a lanthanide's 4f shell in the core, it uses pslibrary's PAW files with an added f projector. That projector was set by agreement with VASP, so a repeat in VASP isn't wholly independent.", "caveats": ["The learned potential treated Dy as Y. DFT has Dy with its 4f shell in the core, so the edges leave out any 4f levels.", "By our own rule, a cell is partly crystallised if its cations' strongest Bragg peak is over half a perfect crystal's. Glassy ones have 0.15 to 0.4 of it, and some lie between.", "The hybrid's gaps of these glasses can miss those of real films by about 2 eV either way. Silica's is 9.9 eV against a measured 8.9 (Afanas'ev and Stesmans, 2000), and MgO's barriers on GaN are 2.3 eV for holes and 0.1 for electrons, against a measured 1.2 and 2.8 (Supardan and colleagues, 2019)."], "against_photoemission": "This very pair wasn't compared. In the check's Al₂O₃ on 4H-SiC, the insulator's conduction edge over the channel's valence edge is 0.82 eV below one group's measured value, and the barrier for holes is 0.71 eV above one group's measured value. In the check's Al₂Hf₂O₇ on 4H-SiC, the insulator's conduction edge over the channel's valence edge is 0.24 eV below one group's measured value, and the barrier for holes is 1.01 eV above one group's measured value. Nitrogen moves the valence edge, and this design may miss by another amount.", "quench_ps": 13.8, "partly_crystallised": false, "strongest_bragg_peak_of_the_cations": 0.193, "barriers_ev": {"electrons": 0.063, "holes": 1.664}, "r2scan_gap_at_one_k_point_ev": 2.491, "largest_force_left_ev_angstrom": 0.464, "structure_from_learned_potential": {"lattice_angstrom": [[9.228, 5.328, 0.0], [-9.228, 5.328, 0.0], [0.0, 0.0, 45.573]], "sites_fractional": [["Si", 0.997, 0.506, 0.6021], ["Si", 0.1626, 0.8342, 0.6015], ["Si", 0.996, 0.001, 0.6013], ["Si", 0.1657, 0.3377, 0.6017], ["Si", 0.3303, 0.6726, 0.6006], ["Si", 0.3311, 0.1687, 0.602], ["Si", 0.5012, 0.5092, 0.6031], ["Si", 0.6655, 0.836, 0.6004], ["Si", 0.4963, 0.0023, 0.6019], ["Si", 0.6673, 0.3355, 0.6026], ["Si", 0.8279, 0.6724, 0.6005], ["Si", 0.8326, 0.1683, 0.6016], ["C", 0.1633, 0.6694, 0.5872], ["C", 0.3306, 0.002, 0.5881], ["C", 0.1652, 0.1702, 0.5883], ["C", 0.3323, 0.5033, 0.5881], ["C", 0.4989, 0.8378, 0.5876], ["C", 0.4993, 0.3378, 0.5893], ["C", 0.6629, 0.6695, 0.5866], ["C", 0.8315, 0.0027, 0.5871], ["C", 0.6652, 0.1681, 0.5883], ["C", 0.8305, 0.5039, 0.588], ["C", 0.9979, 0.8356, 0.5873], ["C", 0.9988, 0.3373, 0.5886], ["Si", 0.1658, 0.667, 0.546], ["Si", 0.3329, 0.0003, 0.5463], ["Si", 0.1666, 0.1675, 0.5464], ["Si", 0.3333, 0.5002, 0.5464], ["Si", 0.4999, 0.8343, 0.5461], ["Si", 0.5, 0.3344, 0.5469], ["Si", 0.6656, 0.6666, 0.5457], ["Si", 0.833, 0.0005, 0.5459], ["Si", 0.6663, 0.1667, 0.5465], ["Si", 0.8328, 0.5006, 0.5464], ["Si", 0.9997, 0.8336, 0.546], ["Si", 0.9999, 0.3341, 0.5465], ["C", 0.1667, 0.5, 0.5324], ["C", 0.3333, 0.8333, 0.5324], ["C", 0.1667, 1.0, 0.5324], ["C", 0.3333, 0.3333, 0.5324], ["C", 0.5, 0.6667, 0.5324], ["C", 0.5, 0.1667, 0.5324], ["C", 0.6667, 0.5, 0.5324], ["C", 0.8333, 0.8333, 0.5324], ["C", 0.6667, 1.0, 0.5324], ["C", 0.8333, 0.3333, 0.5324], ["C", 0.0, 0.6667, 0.5324], ["C", 0.0, 0.1667, 0.5324], ["Si", 0.1667, 0.5, 0.4908], ["Si", 0.3333, 0.8333, 0.4908], ["Si", 0.1667, 1.0, 0.4908], ["Si", 0.3333, 0.3333, 0.4908], ["Si", 0.5, 0.6667, 0.4908], ["Si", 0.5, 0.1667, 0.4908], ["Si", 0.6667, 0.5, 0.4908], ["Si", 0.8333, 0.8333, 0.4908], ["Si", 0.6667, 1.0, 0.4908], ["Si", 0.8333, 0.3333, 0.4908], ["Si", 0.0, 0.6667, 0.4908], ["Si", 0.0, 0.1667, 0.4908], ["C", 0.1667, 0.6667, 0.477], ["C", 0.3333, 0.0, 0.477], ["C", 0.1667, 0.1667, 0.477], ["C", 0.3333, 0.5, 0.477], ["C", 0.5, 0.8333, 0.477], ["C", 0.5, 0.3333, 0.477], ["C", 0.6667, 0.6667, 0.477], ["C", 0.8333, 0.0, 0.477], ["C", 0.6667, 0.1667, 0.477], ["C", 0.8333, 0.5, 0.477], ["C", 0.0, 0.8333, 0.477], ["C", 0.0, 0.3333, 0.477], ["Si", 0.1667, 0.6667, 0.4356], ["Si", 0.3333, 0.0, 0.4356], ["Si", 0.1667, 0.1667, 0.4356], ["Si", 0.3333, 0.5, 0.4356], ["Si", 0.5, 0.8333, 0.4356], ["Si", 0.5, 0.3333, 0.4356], ["Si", 0.6667, 0.6667, 0.4356], ["Si", 0.8333, 0.0, 0.4356], ["Si", 0.6667, 0.1667, 0.4356], ["Si", 0.8333, 0.5, 0.4356], ["Si", 0.0, 0.8333, 0.4356], ["Si", 0.0, 0.3333, 0.4356], ["C", 1.0, 0.5, 0.4219], ["C", 0.1667, 0.8333, 0.4219], ["C", 0.0, 0.0, 0.4219], ["C", 0.1667, 0.3333, 0.4219], ["C", 0.3333, 0.6667, 0.4219], ["C", 0.3333, 0.1667, 0.4219], ["C", 0.5, 0.5, 0.4219], ["C", 0.6667, 0.8333, 0.4219], ["C", 0.5, 1.0, 0.4219], ["C", 0.6667, 0.3333, 0.4219], ["C", 0.8333, 0.6667, 0.4219], ["C", 0.8333, 0.1667, 0.4219], ["Si", 1.0, 0.5, 0.3803], ["Si", 0.1667, 0.8333, 0.3803], ["Si", 0.0, 0.0, 0.3803], ["Si", 0.1667, 0.3333, 0.3803], ["Si", 0.3333, 0.6667, 0.3803], ["Si", 0.3333, 0.1667, 0.3803], ["Si", 0.5, 0.5, 0.3803], ["Si", 0.6667, 0.8333, 0.3803], ["Si", 0.5, 1.0, 0.3803], ["Si", 0.6667, 0.3333, 0.3803], ["Si", 0.8333, 0.6667, 0.3803], ["Si", 0.8333, 0.1667, 0.3803], ["C", 0.1667, 0.6667, 0.3665], ["C", 0.3333, 0.0, 0.3665], ["C", 0.1667, 0.1667, 0.3665], ["C", 0.3333, 0.5, 0.3665], ["C", 0.5, 0.8333, 0.3665], ["C", 0.5, 0.3333, 0.3665], ["C", 0.6667, 0.6667, 0.3665], ["C", 0.8333, 0.0, 0.3665], ["C", 0.6667, 0.1667, 0.3665], ["C", 0.8333, 0.5, 0.3665], ["C", 0.0, 0.8333, 0.3665], ["C", 0.0, 0.3333, 0.3665], ["H", 0.1667, 0.6667, 0.343], ["H", 0.3333, 0.0, 0.343], ["H", 0.1667, 0.1667, 0.343], ["H", 0.3333, 0.5, 0.343], ["H", 0.5, 0.8333, 0.343], ["H", 0.5, 0.3333, 0.343], ["H", 0.6667, 0.6667, 0.343], ["H", 0.8333, 0.0, 0.343], ["H", 0.6667, 0.1667, 0.343], ["H", 0.8333, 0.5, 0.343], ["H", 0.0, 0.8333, 0.343], ["H", 0.0, 0.3333, 0.343], ["Si", 0.0003, 0.509, 0.0016], ["Si", 0.1709, 0.8369, 0.9986], ["Si", 0.0027, 0.0059, 0.9996], ["Si", 0.1691, 0.3375, 0.9968], ["Si", 0.3377, 0.6697, 0.9985], ["Si", 0.3342, 0.1658, 0.0015], ["Si", 0.5015, 0.5017, 0.9984], ["Si", 0.6715, 0.8348, 0.0007], ["Si", 0.4999, 0.003, 0.0008], ["Si", 0.6692, 0.3359, 0.9973], ["Si", 0.8307, 0.6644, 0.0012], ["Si", 0.835, 0.17, 0.0002], ["C", 0.1722, 0.6721, 0.0135], ["C", 0.3334, 0.9996, 0.0147], ["C", 0.1676, 0.1703, 0.0134], ["C", 0.3342, 0.502, 0.0124], ["C", 0.5034, 0.8361, 0.0131], ["C", 0.5021, 0.335, 0.013], ["C", 0.6664, 0.6675, 0.0142], ["C", 0.8362, 0.0038, 0.0139], ["C", 0.668, 0.1688, 0.013], ["C", 0.8313, 0.5004, 0.015], ["C", 0.0018, 0.8361, 0.0121], ["C", 0.002, 0.338, 0.0125], ["Si", 0.1682, 0.668, 0.055], ["Si", 0.3331, 0.9995, 0.0557], ["Si", 0.1667, 0.1677, 0.055], ["Si", 0.333, 0.4999, 0.0543], ["Si", 0.5003, 0.8334, 0.055], ["Si", 0.5009, 0.3341, 0.0546], ["Si", 0.666, 0.6662, 0.0554], ["Si", 0.834, 0.0008, 0.0554], ["Si", 0.667, 0.1676, 0.0549], ["Si", 0.8322, 0.4994, 0.0556], ["Si", 0.0009, 0.8341, 0.0547], ["Si", 0.0007, 0.3342, 0.0547], ["C", 0.1667, 0.5, 0.0689], ["C", 0.3333, 0.8333, 0.0689], ["C", 0.1667, 1.0, 0.0689], ["C", 0.3333, 0.3333, 0.0689], ["C", 0.5, 0.6667, 0.0689], ["C", 0.5, 0.1667, 0.0689], ["C", 0.6667, 0.5, 0.0689], ["C", 0.8333, 0.8333, 0.0689], ["C", 0.6667, 1.0, 0.0689], ["C", 0.8333, 0.3333, 0.0689], ["C", 0.0, 0.6667, 0.0689], ["C", 0.0, 0.1667, 0.0689], ["Si", 0.1667, 0.5, 0.1105], ["Si", 0.3333, 0.8333, 0.1105], ["Si", 0.1667, 1.0, 0.1105], ["Si", 0.3333, 0.3333, 0.1105], ["Si", 0.5, 0.6667, 0.1105], ["Si", 0.5, 0.1667, 0.1105], ["Si", 0.6667, 0.5, 0.1105], ["Si", 0.8333, 0.8333, 0.1105], ["Si", 0.6667, 1.0, 0.1105], ["Si", 0.8333, 0.3333, 0.1105], ["Si", 0.0, 0.6667, 0.1105], ["Si", 0.0, 0.1667, 0.1105], ["C", 0.1667, 0.6667, 0.1243], ["C", 0.3333, 0.0, 0.1243], ["C", 0.1667, 0.1667, 0.1243], ["C", 0.3333, 0.5, 0.1243], ["C", 0.5, 0.8333, 0.1243], ["C", 0.5, 0.3333, 0.1243], ["C", 0.6667, 0.6667, 0.1243], ["C", 0.8333, 0.0, 0.1243], ["C", 0.6667, 0.1667, 0.1243], ["C", 0.8333, 0.5, 0.1243], ["C", 0.0, 0.8333, 0.1243], ["C", 0.0, 0.3333, 0.1243], ["Si", 0.1667, 0.6667, 0.1658], ["Si", 0.3333, 0.0, 0.1658], ["Si", 0.1667, 0.1667, 0.1658], ["Si", 0.3333, 0.5, 0.1658], ["Si", 0.5, 0.8333, 0.1658], ["Si", 0.5, 0.3333, 0.1658], ["Si", 0.6667, 0.6667, 0.1658], ["Si", 0.8333, 0.0, 0.1658], ["Si", 0.6667, 0.1667, 0.1658], ["Si", 0.8333, 0.5, 0.1658], ["Si", 0.0, 0.8333, 0.1658], ["Si", 0.0, 0.3333, 0.1658], ["C", 1.0, 0.5, 0.1794], ["C", 0.1667, 0.8333, 0.1794], ["C", 0.0, 0.0, 0.1794], ["C", 0.1667, 0.3333, 0.1794], ["C", 0.3333, 0.6667, 0.1794], ["C", 0.3333, 0.1667, 0.1794], ["C", 0.5, 0.5, 0.1794], ["C", 0.6667, 0.8333, 0.1794], ["C", 0.5, 1.0, 0.1794], ["C", 0.6667, 0.3333, 0.1794], ["C", 0.8333, 0.6667, 0.1794], ["C", 0.8333, 0.1667, 0.1794], ["Si", 1.0, 0.5, 0.221], ["Si", 0.1667, 0.8333, 0.221], ["Si", 0.0, 0.0, 0.221], ["Si", 0.1667, 0.3333, 0.221], ["Si", 0.3333, 0.6667, 0.221], ["Si", 0.3333, 0.1667, 0.221], ["Si", 0.5, 0.5, 0.221], ["Si", 0.6667, 0.8333, 0.221], ["Si", 0.5, 1.0, 0.221], ["Si", 0.6667, 0.3333, 0.221], ["Si", 0.8333, 0.6667, 0.221], ["Si", 0.8333, 0.1667, 0.221], ["C", 0.1667, 0.6667, 0.2348], ["C", 0.3333, 0.0, 0.2348], ["C", 0.1667, 0.1667, 0.2348], ["C", 0.3333, 0.5, 0.2348], ["C", 0.5, 0.8333, 0.2348], ["C", 0.5, 0.3333, 0.2348], ["C", 0.6667, 0.6667, 0.2348], ["C", 0.8333, 0.0, 0.2348], ["C", 0.6667, 0.1667, 0.2348], ["C", 0.8333, 0.5, 0.2348], ["C", 0.0, 0.8333, 0.2348], ["C", 0.0, 0.3333, 0.2348], ["H", 0.1667, 0.6667, 0.2583], ["H", 0.3333, 0.0, 0.2583], ["H", 0.1667, 0.1667, 0.2583], ["H", 0.3333, 0.5, 0.2583], ["H", 0.5, 0.8333, 0.2583], ["H", 0.5, 0.3333, 0.2583], ["H", 0.6667, 0.6667, 0.2583], ["H", 0.8333, 0.0, 0.2583], ["H", 0.6667, 0.1667, 0.2583], ["H", 0.8333, 0.5, 0.2583], ["H", 0.0, 0.8333, 0.2583], ["H", 0.0, 0.3333, 0.2583], ["Al", 0.333, 0.5272, 0.6522], ["Dy", 0.0884, 0.9243, 0.739], ["Dy", 0.7712, 0.9883, 0.7311], ["O", 0.0829, 0.265, 0.7028], ["Al", 0.2973, 0.9507, 0.7932], ["O", 0.4877, 0.0571, 0.7072], ["Dy", 0.9453, 0.3438, 0.7556], ["Al", 0.0839, 0.2172, 0.8734], ["Al", 0.3855, 0.2682, 0.7275], ["Dy", 0.7387, 0.529, 0.7362], ["O", 0.9925, 0.0156, 0.9625], ["O", 0.328, 0.1639, 0.6384], ["O", 0.175, 0.3519, 0.6395], ["O", 0.3103, 0.5343, 0.6892], ["O", 0.6629, 0.0863, 0.9155], ["N", 0.281, 0.3059, 0.8829], ["Dy", 0.3144, 0.9784, 0.6703], ["O", 0.8485, 0.5014, 0.8647], ["O", 0.9085, 0.1942, 0.7921], ["O", 0.6839, 0.8354, 0.9646], ["O", 0.0737, 0.102, 0.8434], ["O", 0.6702, 0.8351, 0.6365], ["O", 0.6698, 0.3308, 0.6383], ["N", 0.7841, 0.1731, 0.7032], ["Dy", 0.4633, 0.683, 0.7245], ["O", 0.2865, 0.7846, 0.7076], ["Al", 0.4387, 0.4733, 0.776], ["O", 0.4438, 0.6893, 0.8459], ["Dy", 0.1033, 0.1539, 0.7919], ["O", 0.1395, 0.9579, 0.8033], ["O", 0.3629, 0.1273, 0.9144], ["O", 0.9815, 0.6816, 0.7386], ["O", 0.5001, 0.4997, 0.9629], ["Dy", 0.9669, 0.6822, 0.6675], ["Al", 0.9062, 0.3152, 0.8199], ["O", 0.1878, 0.8488, 0.9617], ["Al", 0.619, 0.287, 0.7859], ["O", 0.7014, 0.8391, 0.8998], ["Dy", 0.3929, 0.4651, 0.8452], ["O", 0.3475, 0.8572, 0.9146], ["O", 0.3262, 0.6703, 0.6361], ["Al", 0.4854, 0.1127, 0.8376], ["N", 0.4765, 0.1067, 0.7983], ["Al", 0.4038, 0.9202, 0.7332], ["O", 0.5857, 0.4363, 0.7792], ["O", 0.8418, 0.1671, 0.9628], ["O", 0.9918, 0.0022, 0.6365], ["Al", 0.9761, 0.6708, 0.88], ["O", 0.8351, 0.1667, 0.638], ["O", 0.9763, 0.1243, 0.9063], ["Al", 0.8439, 0.5132, 0.9435], ["Al", 0.7545, 0.2414, 0.938], ["Al", 0.227, 0.4178, 0.7194], ["N", 0.8992, 0.3973, 0.9187], ["Al", 0.3425, 0.0037, 0.9429], ["O", 0.9745, 0.8113, 0.8597], ["Dy", 0.5587, 0.8802, 0.8068], ["O", 0.999, 0.5447, 0.9669], ["O", 0.9898, 0.512, 0.6379], ["N", 0.283, 0.3918, 0.8021], ["N", 0.7326, 0.318, 0.7539], ["O", 0.49, 0.005, 0.9644], ["Al", 0.1189, 0.6417, 0.7239], ["O", 0.2662, 0.8879, 0.7573], ["Al", 0.0002, 0.177, 0.9444], ["Al", 0.652, 0.2147, 0.7198], ["O", 0.8213, 0.6538, 0.9652], ["Dy", 0.7583, 0.0659, 0.876], ["O", 0.5214, 0.2665, 0.8593], ["Dy", 0.1624, 0.6433, 0.933], ["O", 0.33, 0.1987, 0.6917], ["O", 0.4887, 0.9979, 0.6386], ["N", 0.6899, 0.3431, 0.9601], ["Dy", 0.5419, 0.8678, 0.935], ["O", 0.2578, 0.1486, 0.7529], ["N", 0.1646, 0.326, 0.959], ["O", 0.5506, 0.0053, 0.8518], ["O", 0.2923, 0.0201, 0.8555], ["O", 0.487, 0.6653, 0.7785], ["N", 0.66, 0.8183, 0.696], ["Dy", 0.7367, 0.7601, 0.8577], ["O", 0.6255, 0.5401, 0.8424], ["Dy", 0.3517, 0.3232, 0.9369], ["O", 0.9462, 0.9957, 0.7553], ["Dy", 0.5367, 0.367, 0.6668], ["O", 0.329, 0.1454, 0.9659], ["Al", 0.9626, 0.4312, 0.8816], ["O", 0.157, 0.8286, 0.6376], ["N", 0.1205, 0.6253, 0.8817], ["Dy", 0.6602, 0.9973, 0.6656], ["Dy", 0.9601, 0.3426, 0.6715], ["O", 0.8136, 0.6851, 0.6363], ["N", 0.4023, 0.4452, 0.7355], ["O", 0.0944, 0.9179, 0.6904], ["O", 0.0112, 0.47, 0.7986], ["Al", 0.3523, 0.18, 0.8798], ["Al", 0.1124, 0.9621, 0.8412], ["O", 0.5471, 0.9077, 0.7501], ["Dy", 0.1297, 0.1389, 0.669], ["N", 0.5036, 0.5317, 0.642], ["Al", 0.6769, 0.7021, 0.6626], ["O", 0.9927, 0.528, 0.6969], ["O", 0.5739, 0.3292, 0.7139], ["O", 0.3465, 0.6827, 0.9622], ["O", 0.7428, 0.9262, 0.8341], ["N", 0.9564, 0.2859, 0.8579], ["N", 0.1781, 0.5295, 0.7441], ["O", 0.7297, 0.3203, 0.8197], ["Al", 0.6868, 0.417, 0.8465], ["O", 0.9093, 0.6729, 0.9152], ["Dy", 0.8471, 0.8258, 0.9352], ["Dy", 0.2391, 0.5851, 0.7928], ["Dy", 0.3309, 0.8003, 0.8651], ["O", 0.7286, 0.593, 0.6875], ["O", 0.3127, 0.8106, 0.8129]]}, "structure_after_r2scan": {"lattice_angstrom": [[9.228, 5.328, 0.0], [-9.228, 5.328, 0.0], [0.0, 0.0, 45.573]], "sites_fractional": [["Si", 0.9967, 0.5004, 0.6023], ["Si", 0.1604, 0.8286, 0.6012], ["Si", 0.994, 0.9972, 0.6011], ["Si", 0.1642, 0.3326, 0.6017], ["Si", 0.33, 0.6681, 0.601], ["Si", 0.3294, 0.1636, 0.602], ["Si", 0.5008, 0.5029, 0.6031], ["Si", 0.6645, 0.8305, 0.6003], ["Si", 0.4957, 0.998, 0.6016], ["Si", 0.6665, 0.3314, 0.6024], ["Si", 0.8282, 0.6683, 0.6005], ["Si", 0.8296, 0.1631, 0.6014], ["C", 0.1631, 0.6647, 0.5873], ["C", 0.3292, 0.9976, 0.5881], ["C", 0.1642, 0.1663, 0.5882], ["C", 0.3316, 0.4992, 0.5883], ["C", 0.4981, 0.8333, 0.5877], ["C", 0.4982, 0.3328, 0.5892], ["C", 0.6628, 0.6649, 0.5867], ["C", 0.8295, 0.9985, 0.587], ["C", 0.6638, 0.1646, 0.588], ["C", 0.8308, 0.5004, 0.5882], ["C", 0.9968, 0.8323, 0.5872], ["C", 0.9974, 0.3324, 0.5887], ["Si", 0.1658, 0.6661, 0.5461], ["Si", 0.3326, 0.9995, 0.5464], ["Si", 0.1664, 0.1669, 0.5464], ["Si", 0.3332, 0.4995, 0.5465], ["Si", 0.4997, 0.8336, 0.5462], ["Si", 0.4997, 0.3335, 0.5469], ["Si", 0.6656, 0.6659, 0.5458], ["Si", 0.8325, 0.9997, 0.546], ["Si", 0.666, 0.1661, 0.5464], ["Si", 0.8329, 0.5001, 0.5465], ["Si", 0.9994, 0.833, 0.5461], ["Si", 0.9997, 0.3332, 0.5466], ["C", 0.1667, 0.5, 0.5324], ["C", 0.3333, 0.8333, 0.5324], ["C", 0.1667, 1.0, 0.5324], ["C", 0.3333, 0.3333, 0.5324], ["C", 0.5, 0.6667, 0.5324], ["C", 0.5, 0.1667, 0.5324], ["C", 0.6667, 0.5, 0.5324], ["C", 0.8333, 0.8333, 0.5324], ["C", 0.6667, 1.0, 0.5324], ["C", 0.8333, 0.3333, 0.5324], ["C", 0.0, 0.6667, 0.5324], ["C", 0.0, 0.1667, 0.5324], ["Si", 0.1667, 0.5, 0.4908], ["Si", 0.3333, 0.8333, 0.4908], ["Si", 0.1667, 1.0, 0.4908], ["Si", 0.3333, 0.3333, 0.4908], ["Si", 0.5, 0.6667, 0.4908], ["Si", 0.5, 0.1667, 0.4908], ["Si", 0.6667, 0.5, 0.4908], ["Si", 0.8333, 0.8333, 0.4908], ["Si", 0.6667, 1.0, 0.4908], ["Si", 0.8333, 0.3333, 0.4908], ["Si", 0.0, 0.6667, 0.4908], ["Si", 0.0, 0.1667, 0.4908], ["C", 0.1667, 0.6667, 0.477], ["C", 0.3333, 0.0, 0.477], ["C", 0.1667, 0.1667, 0.477], ["C", 0.3333, 0.5, 0.477], ["C", 0.5, 0.8333, 0.477], ["C", 0.5, 0.3333, 0.477], ["C", 0.6667, 0.6667, 0.477], ["C", 0.8333, 0.0, 0.477], ["C", 0.6667, 0.1667, 0.477], ["C", 0.8333, 0.5, 0.477], ["C", 0.0, 0.8333, 0.477], ["C", 0.0, 0.3333, 0.477], ["Si", 0.1667, 0.6667, 0.4356], ["Si", 0.3333, 0.0, 0.4356], ["Si", 0.1667, 0.1667, 0.4356], ["Si", 0.3333, 0.5, 0.4356], ["Si", 0.5, 0.8333, 0.4356], ["Si", 0.5, 0.3333, 0.4356], ["Si", 0.6667, 0.6667, 0.4356], ["Si", 0.8333, 0.0, 0.4356], ["Si", 0.6667, 0.1667, 0.4356], ["Si", 0.8333, 0.5, 0.4356], ["Si", 0.0, 0.8333, 0.4356], ["Si", 0.0, 0.3333, 0.4356], ["C", 1.0, 0.5, 0.4219], ["C", 0.1667, 0.8333, 0.4219], ["C", 0.0, 0.0, 0.4219], ["C", 0.1667, 0.3333, 0.4219], ["C", 0.3333, 0.6667, 0.4219], ["C", 0.3333, 0.1667, 0.4219], ["C", 0.5, 0.5, 0.4219], ["C", 0.6667, 0.8333, 0.4219], ["C", 0.5, 1.0, 0.4219], ["C", 0.6667, 0.3333, 0.4219], ["C", 0.8333, 0.6667, 0.4219], ["C", 0.8333, 0.1667, 0.4219], ["Si", 1.0, 0.5, 0.3803], ["Si", 0.1667, 0.8333, 0.3803], ["Si", 0.0, 0.0, 0.3803], ["Si", 0.1667, 0.3333, 0.3803], ["Si", 0.3333, 0.6667, 0.3803], ["Si", 0.3333, 0.1667, 0.3803], ["Si", 0.5, 0.5, 0.3803], ["Si", 0.6667, 0.8333, 0.3803], ["Si", 0.5, 1.0, 0.3803], ["Si", 0.6667, 0.3333, 0.3803], ["Si", 0.8333, 0.6667, 0.3803], ["Si", 0.8333, 0.1667, 0.3803], ["C", 0.1667, 0.6667, 0.3665], ["C", 0.3333, 0.0, 0.3665], ["C", 0.1667, 0.1667, 0.3665], ["C", 0.3333, 0.5, 0.3665], ["C", 0.5, 0.8333, 0.3665], ["C", 0.5, 0.3333, 0.3665], ["C", 0.6667, 0.6667, 0.3665], ["C", 0.8333, 0.0, 0.3665], ["C", 0.6667, 0.1667, 0.3665], ["C", 0.8333, 0.5, 0.3665], ["C", 0.0, 0.8333, 0.3665], ["C", 0.0, 0.3333, 0.3665], ["H", 0.1667, 0.6667, 0.343], ["H", 0.3333, 0.0, 0.343], ["H", 0.1667, 0.1667, 0.343], ["H", 0.3333, 0.5, 0.343], ["H", 0.5, 0.8333, 0.343], ["H", 0.5, 0.3333, 0.343], ["H", 0.6667, 0.6667, 0.343], ["H", 0.8333, 0.0, 0.343], ["H", 0.6667, 0.1667, 0.343], ["H", 0.8333, 0.5, 0.343], ["H", 0.0, 0.8333, 0.343], ["H", 0.0, 0.3333, 0.343], ["Si", 0.0036, 0.5097, 0.0007], ["Si", 0.1683, 0.8368, 0.9992], ["Si", 0.0027, 0.0068, 0.9996], ["Si", 0.1691, 0.3386, 0.9964], ["Si", 0.3372, 0.6692, 0.9997], ["Si", 0.3361, 0.17, 0.0031], ["Si", 0.5007, 0.5, 0.9983], ["Si", 0.6734, 0.8329, 0.0005], ["Si", 0.4991, 0.0012, 0.001], ["Si", 0.672, 0.3356, 0.9967], ["Si", 0.8321, 0.6649, 0.0012], ["Si", 0.8333, 0.1662, 0.0006], ["C", 0.1718, 0.6724, 0.0139], ["C", 0.3337, 0.0009, 0.0149], ["C", 0.1681, 0.1719, 0.0133], ["C", 0.3343, 0.501, 0.0126], ["C", 0.5051, 0.8361, 0.013], ["C", 0.5054, 0.3365, 0.0132], ["C", 0.6662, 0.6652, 0.014], ["C", 0.8361, 0.0023, 0.0142], ["C", 0.6672, 0.1676, 0.0129], ["C", 0.834, 0.5005, 0.0143], ["C", 0.0007, 0.8368, 0.0125], ["C", 0.0013, 0.3372, 0.012], ["Si", 0.1677, 0.6679, 0.0552], ["Si", 0.3332, 0.9994, 0.0558], ["Si", 0.1663, 0.1681, 0.055], ["Si", 0.3329, 0.4993, 0.0545], ["Si", 0.5011, 0.8337, 0.055], ["Si", 0.5021, 0.3347, 0.0548], ["Si", 0.6658, 0.6656, 0.0552], ["Si", 0.8338, 0.0002, 0.0554], ["Si", 0.6667, 0.1672, 0.0549], ["Si", 0.8327, 0.4993, 0.0552], ["Si", 0.0003, 0.8341, 0.0548], ["Si", 0.0009, 0.3342, 0.0545], ["C", 0.1667, 0.5, 0.0689], ["C", 0.3333, 0.8333, 0.0689], ["C", 0.1667, 1.0, 0.0689], ["C", 0.3333, 0.3333, 0.0689], ["C", 0.5, 0.6667, 0.0689], ["C", 0.5, 0.1667, 0.0689], ["C", 0.6667, 0.5, 0.0689], ["C", 0.8333, 0.8333, 0.0689], ["C", 0.6667, 1.0, 0.0689], ["C", 0.8333, 0.3333, 0.0689], ["C", 0.0, 0.6667, 0.0689], ["C", 0.0, 0.1667, 0.0689], ["Si", 0.1667, 0.5, 0.1105], ["Si", 0.3333, 0.8333, 0.1105], ["Si", 0.1667, 1.0, 0.1105], ["Si", 0.3333, 0.3333, 0.1105], ["Si", 0.5, 0.6667, 0.1105], ["Si", 0.5, 0.1667, 0.1105], ["Si", 0.6667, 0.5, 0.1105], ["Si", 0.8333, 0.8333, 0.1105], ["Si", 0.6667, 1.0, 0.1105], ["Si", 0.8333, 0.3333, 0.1105], ["Si", 0.0, 0.6667, 0.1105], ["Si", 0.0, 0.1667, 0.1105], ["C", 0.1667, 0.6667, 0.1243], ["C", 0.3333, 0.0, 0.1243], ["C", 0.1667, 0.1667, 0.1243], ["C", 0.3333, 0.5, 0.1243], ["C", 0.5, 0.8333, 0.1243], ["C", 0.5, 0.3333, 0.1243], ["C", 0.6667, 0.6667, 0.1243], ["C", 0.8333, 0.0, 0.1243], ["C", 0.6667, 0.1667, 0.1243], ["C", 0.8333, 0.5, 0.1243], ["C", 0.0, 0.8333, 0.1243], ["C", 0.0, 0.3333, 0.1243], ["Si", 0.1667, 0.6667, 0.1658], ["Si", 0.3333, 0.0, 0.1658], ["Si", 0.1667, 0.1667, 0.1658], ["Si", 0.3333, 0.5, 0.1658], ["Si", 0.5, 0.8333, 0.1658], ["Si", 0.5, 0.3333, 0.1658], ["Si", 0.6667, 0.6667, 0.1658], ["Si", 0.8333, 0.0, 0.1658], ["Si", 0.6667, 0.1667, 0.1658], ["Si", 0.8333, 0.5, 0.1658], ["Si", 0.0, 0.8333, 0.1658], ["Si", 0.0, 0.3333, 0.1658], ["C", 1.0, 0.5, 0.1794], ["C", 0.1667, 0.8333, 0.1794], ["C", 0.0, 0.0, 0.1794], ["C", 0.1667, 0.3333, 0.1794], ["C", 0.3333, 0.6667, 0.1794], ["C", 0.3333, 0.1667, 0.1794], ["C", 0.5, 0.5, 0.1794], ["C", 0.6667, 0.8333, 0.1794], ["C", 0.5, 1.0, 0.1794], ["C", 0.6667, 0.3333, 0.1794], ["C", 0.8333, 0.6667, 0.1794], ["C", 0.8333, 0.1667, 0.1794], ["Si", 1.0, 0.5, 0.221], ["Si", 0.1667, 0.8333, 0.221], ["Si", 0.0, 0.0, 0.221], ["Si", 0.1667, 0.3333, 0.221], ["Si", 0.3333, 0.6667, 0.221], ["Si", 0.3333, 0.1667, 0.221], ["Si", 0.5, 0.5, 0.221], ["Si", 0.6667, 0.8333, 0.221], ["Si", 0.5, 1.0, 0.221], ["Si", 0.6667, 0.3333, 0.221], ["Si", 0.8333, 0.6667, 0.221], ["Si", 0.8333, 0.1667, 0.221], ["C", 0.1667, 0.6667, 0.2348], ["C", 0.3333, 0.0, 0.2348], ["C", 0.1667, 0.1667, 0.2348], ["C", 0.3333, 0.5, 0.2348], ["C", 0.5, 0.8333, 0.2348], ["C", 0.5, 0.3333, 0.2348], ["C", 0.6667, 0.6667, 0.2348], ["C", 0.8333, 0.0, 0.2348], ["C", 0.6667, 0.1667, 0.2348], ["C", 0.8333, 0.5, 0.2348], ["C", 0.0, 0.8333, 0.2348], ["C", 0.0, 0.3333, 0.2348], ["H", 0.1667, 0.6667, 0.2583], ["H", 0.3333, 0.0, 0.2583], ["H", 0.1667, 0.1667, 0.2583], ["H", 0.3333, 0.5, 0.2583], ["H", 0.5, 0.8333, 0.2583], ["H", 0.5, 0.3333, 0.2583], ["H", 0.6667, 0.6667, 0.2583], ["H", 0.8333, 0.0, 0.2583], ["H", 0.6667, 0.1667, 0.2583], ["H", 0.8333, 0.5, 0.2583], ["H", 0.0, 0.8333, 0.2583], ["H", 0.0, 0.3333, 0.2583], ["Al", 0.3341, 0.5176, 0.6518], ["Dy", 0.0891, 0.8981, 0.7367], ["Dy", 0.7689, 0.9609, 0.7302], ["O", 0.0884, 0.2481, 0.7021], ["Al", 0.2987, 0.9237, 0.7911], ["O", 0.4964, 0.0195, 0.704], ["Dy", 0.9463, 0.3033, 0.7541], ["Al", 0.074, 0.1782, 0.8731], ["Al", 0.3838, 0.2347, 0.7275], ["Dy", 0.7443, 0.4945, 0.7353], ["O", 0.9957, 0.0235, 0.9629], ["O", 0.3248, 0.1565, 0.6385], ["O", 0.1735, 0.3443, 0.6396], ["O", 0.3176, 0.5216, 0.6893], ["O", 0.6569, 0.0701, 0.9145], ["N", 0.2736, 0.2735, 0.8823], ["Dy", 0.3109, 0.9546, 0.6696], ["O", 0.8253, 0.4495, 0.8698], ["O", 0.9026, 0.1539, 0.7914], ["O", 0.6902, 0.8285, 0.9644], ["O", 0.0642, 0.0569, 0.8447], ["O", 0.6672, 0.8224, 0.6363], ["O", 0.669, 0.3264, 0.6381], ["N", 0.7927, 0.1494, 0.703], ["Dy", 0.4786, 0.653, 0.7245], ["O", 0.261, 0.7614, 0.7048], ["Al", 0.4389, 0.4373, 0.7743], ["O", 0.4125, 0.6374, 0.8394], ["Dy", 0.0999, 0.115, 0.7909], ["O", 0.138, 0.9241, 0.8028], ["O", 0.344, 0.0899, 0.9155], ["O", 0.9815, 0.6571, 0.74], ["O", 0.4927, 0.4888, 0.9625], ["Dy", 0.9621, 0.6609, 0.6675], ["Al", 0.9005, 0.2754, 0.8188], ["O", 0.1811, 0.8577, 0.9631], ["Al", 0.6199, 0.2552, 0.7859], ["O", 0.7069, 0.8158, 0.8997], ["Dy", 0.3872, 0.4253, 0.8428], ["O", 0.3561, 0.7566, 0.9085], ["O", 0.3277, 0.6629, 0.6367], ["Al", 0.4726, 0.0696, 0.8382], ["N", 0.4705, 0.0831, 0.7992], ["Al", 0.3984, 0.8837, 0.7299], ["O", 0.5881, 0.4043, 0.7773], ["O", 0.831, 0.1528, 0.9637], ["O", 0.9861, 0.9979, 0.6362], ["Al", 0.9661, 0.6261, 0.8808], ["O", 0.8267, 0.1572, 0.6377], ["O", 0.9726, 0.0968, 0.9072], ["Al", 0.8527, 0.5142, 0.9443], ["Al", 0.7486, 0.2253, 0.9375], ["Al", 0.2314, 0.3987, 0.7185], ["N", 0.9198, 0.3611, 0.9208], ["Al", 0.3326, 0.0122, 0.9492], ["O", 0.9734, 0.7639, 0.8578], ["Dy", 0.5503, 0.8302, 0.8067], ["O", 0.0118, 0.5472, 0.9653], ["O", 0.9909, 0.5011, 0.6383], ["N", 0.2799, 0.3539, 0.7999], ["N", 0.7329, 0.2785, 0.7537], ["O", 0.4819, 0.9989, 0.9642], ["Al", 0.109, 0.6112, 0.7235], ["O", 0.2739, 0.8748, 0.7546], ["Al", 0.9915, 0.1811, 0.9429], ["Al", 0.6532, 0.1817, 0.7188], ["O", 0.8287, 0.6537, 0.9653], ["Dy", 0.7426, 0.0215, 0.8753], ["O", 0.5138, 0.2241, 0.8605], ["Dy", 0.1644, 0.5561, 0.9314], ["O", 0.327, 0.158, 0.6924], ["O", 0.4889, 0.9916, 0.6381], ["N", 0.6977, 0.3411, 0.9591], ["Dy", 0.5349, 0.8533, 0.9362], ["O", 0.2542, 0.1213, 0.7531], ["N", 0.1632, 0.3343, 0.9573], ["O", 0.5402, 0.9608, 0.8505], ["O", 0.2842, 0.9802, 0.8566], ["O", 0.4937, 0.6293, 0.777], ["N", 0.6663, 0.7974, 0.6951], ["Dy", 0.7452, 0.7213, 0.8599], ["O", 0.6202, 0.5024, 0.8433], ["Dy", 0.3459, 0.3159, 0.9356], ["O", 0.948, 0.9697, 0.7536], ["Dy", 0.5308, 0.3477, 0.6671], ["O", 0.3339, 0.1598, 0.9672], ["Al", 0.9507, 0.3853, 0.8814], ["O", 0.15, 0.8167, 0.637], ["N", 0.1045, 0.5756, 0.8801], ["Dy", 0.6573, 0.9823, 0.6652], ["Dy", 0.9646, 0.3249, 0.6706], ["O", 0.8154, 0.677, 0.6366], ["N", 0.4016, 0.4124, 0.7339], ["O", 0.0809, 0.8943, 0.6887], ["O", 0.0111, 0.4291, 0.7977], ["Al", 0.3426, 0.1432, 0.8803], ["Al", 0.1078, 0.9209, 0.8405], ["O", 0.5372, 0.8667, 0.7479], ["Dy", 0.1297, 0.1173, 0.6691], ["N", 0.5032, 0.519, 0.6419], ["Al", 0.6764, 0.6849, 0.6615], ["O", 0.9708, 0.4946, 0.6983], ["O", 0.5727, 0.2934, 0.7134], ["O", 0.3439, 0.677, 0.9641], ["O", 0.73, 0.8738, 0.8354], ["N", 0.945, 0.2422, 0.8571], ["N", 0.1777, 0.5051, 0.7431], ["O", 0.7322, 0.2935, 0.8197], ["Al", 0.6777, 0.3753, 0.8473], ["O", 0.8916, 0.6461, 0.9138], ["Dy", 0.858, 0.8278, 0.9352], ["Dy", 0.237, 0.5505, 0.792], ["Dy", 0.3136, 0.7488, 0.8629], ["O", 0.7221, 0.5662, 0.6875], ["O", 0.3111, 0.7799, 0.8092]]}, "definitions": "The barrier for holes is the channel's valence edge less the insulator's, and that for electrons is the insulator's conduction edge less the channel's. By our own rule, the glass's valence edge passes over one filled level for every 20 anions, which in oxides usually puts it 0.2 to 0.7 eV under the highest, and with nitrogen can put it further. Its conduction edge passes over up to as many empty levels that are spread over fewer than ten atoms.", "run_times": ["r²SCAN and HSE06 on the channel's crystal in our DFT code (8 atoms): 8 s on 16 vCPUs (Intel Xeon).", "melt, quench and vibrations of the glass with PET-MAD, 6 runs (109 atoms): 1,668 to 1,944 s each on 4 vCPUs (AMD EPYC).", "r²SCAN relaxation of the glass in our DFT code, 6 runs (109 atoms): 128 to 731 s each on 16 vCPUs (AMD EPYC, Intel Xeon).", "levels of the glass in our DFT code, once with HSE06 and twice with dielectric-dependent PBE0, 6 runs (109 atoms): 187 to 543 s each on 16 vCPUs (AMD EPYC, Intel Xeon).", "melt and quench of the insulator on the channel with PET-MAD, 10 runs (283 atoms): 1,103 to 1,355 s each on 16 vCPUs (AMD EPYC).", "r²SCAN relaxation of the stack in our DFT code, 10 runs (379 atoms): 196 to 485 s each on 16 vCPUs (AMD EPYC, Intel Xeon)."]}